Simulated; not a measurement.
{"formula": "Sc3InN2", "space_group": "P6_3/mmc", "property": "relaxed structure and formation energy", "method": {"name": "r²SCAN", "program": "dft", "known_error": "On compounds other than oxides and halides in our tests, it missed measured formation enthalpies by 0.06 eV per atom and volumes by 1.6% on average. Its competing phases and elements may have used any of our builds. Put on one zero, their energies agreed within 0.13 meV per atom in nine of ten, but about one magnetic run in fifty ended in another state."}, "notes": ["A learned potential took the relaxation's first steps, and DFT finished it. No distortion of lower symmetry was looked for, except any that an order of spins or orbitals brings, so the crystal may be unstable against one.", "The hull is built from a list of measured and predicted phases of these elements, in the same method. Most of those were relaxed by a learned potential and then loosely by DFT, which in a few left the potential's cell as it was.", "In our tests the cohesive energies of 22 transition metals missed by 0.4 eV per atom on average, and a compound carries its elements' errors in proportion.", "The states at the Fermi level are averaged over about 0.1 eV.", "A label such as Sc1 counts that element's sites, in the structure's order.", "The formation energy is relative to hcp Sc (ferromagnetic in r²SCAN, unlike the real metal; the moments lower that metal by about 40 meV per Sc atom), tetragonal In and N₂ molecules.", "Our list of phases has no other structure of this formula, so none was compared."], "structure": {"cell": {"a": 3.236, "c": 20.036}, "sites": [["Sc", "2a", 0, 0, 0], ["Sc", "4f", "1/3", "2/3", 0.1235], ["In", "2b", 0, 0, 0.25], ["N", "4f", "1/3", "2/3", 0.5667]], "relaxed_in": "r²SCAN", "before_relaxation": {"source": "a calculated one from the Open Quantum Materials Database", "space_group": "P6_3/mmc", "cell": {"a": 3.235, "c": 20.066}, "sites": [["Sc", "2a", 0, 0, 0], ["Sc", "4f", "1/3", "2/3", 0.1235], ["In", "2b", 0, 0, 0.25], ["N", "4f", "1/3", "2/3", 0.5669]]}}, "values": {"formation_energy_eV_per_atom": -1.636, "energy_above_hull_meV_per_atom": 6, "cohesive_energy_eV_per_atom": 5.65, "band_gap_eV": 0.0, "states_at_fermi_level_per_eV_per_atom": 0.34, "unenhanced_sommerfeld_coefficient_mJ_per_K2_per_mol_of_atoms": 0.81, "density_g_per_cm3": 5.08, "volume_Å3_per_atom": 15.14, "magnetic_order": "none", "dimensions_of_bonding": 3, "is_polar": false, "nearest_neighbours_Å": {"Sc–N": 2.19, "Sc–In": 3.15}, "neighbours": {"Sc1": "6 N at 2.30 Å and 12 Sc (6 at 3.10 and 6 at 3.24 Å) [ScN₆ octahedron]", "Sc2": "3 N at 2.19 Å, 9 Sc (3 at 3.10 and 6 at 3.24 Å) and 3 In at 3.15 Å", "In": "6 Sc at 3.15 Å and 6 In at 3.24 Å [anticuboctahedron]", "N": "6 Sc (3 at 2.19 and 3 at 2.30 Å) [NSc₆ octahedron, angles 87 to 95°]"}, "lowest_mixture_of_other_formulas": [{"formula": "ScN", "space_group": "Fm-3m", "share_of_atoms": 0.556, "formation_energy_eV_per_atom": -2.18, "structure_is_from": "the Materials Project"}, {"formula": "Sc3InN", "space_group": "Pm-3m", "share_of_atoms": 0.278, "formation_energy_eV_per_atom": -1.271, "structure_is_from": "the Materials Project"}, {"formula": "ScIn2", "space_group": "Cmmm", "share_of_atoms": 0.167, "formation_energy_eV_per_atom": -0.467, "structure_is_from": "the Materials Project"}], "energy_above_that_mixture_meV_per_atom": 6}, "notes_on_the_results": {"notes": ["Through its 6 N, Sc1 shares edges with 12 Sc, and corners with 6 Sc (Sc–N–Sc 176°). Through its 3 N, Sc2 shares edges with 3 Sc, and corners with 9 Sc (Sc–N–Sc 95 to 176°). That count leaves out In.", "The relaxed crystal is itself among the listed phases, one from OQMD.", "No lower state came from starting with parallel spins."]}, "run_times": {"relaxation_and_ground_state": ["The learned potential PET-MAD, first guess at the structure, which DFT may not use (12 atoms): 9 s on 4 vCPUs (Intel Xeon).", "r²SCAN single point, 5 runs (12 atoms): from 10 s (242 k-points, light settings) to 21 s (242 k-points, spin-polarised, light settings) on 4 vCPUs (Intel Xeon), summing to 74 s.", "r²SCAN relaxation, 2 runs (12 atoms, 5 steps): 17 s (288 k-points) and 24 s (675 k-points) on 4 vCPUs (Intel Xeon).", "r²SCAN single point with band energies (12 atoms, 288 k-points, bands at 138 k-points): 17 s on 4 vCPUs (Intel Xeon 6975P-C).", "Together these used 9.4 vCPU-minutes."]}}